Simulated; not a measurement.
{"series": "Responses to fields and strains: Hf0.5Zr0.5O2 with n Sr on cation sites and n anion vacancies, in a cell of 32 formula units, as a (001) film at 0% strain", "what_changes": "the number n", "about": "These values are gathered from the members' own records, and the series may have further members that aren't given here. A pair of members is compared in the methods that have both. The methods disagree on it if two put it in opposite orders, each by more than any stated margin, and it's otherwise too close to tell if one is within that margin. Signs are counted likewise. A percentage is null where the mean size is within the margin. Agreement between methods doesn't show that they're right.", "quantities": [{"quantity": "the polar phase's static permittivity normal to the film", "methods_and_checks": ["DFT, for one domain at 0 K, from structures that the learned potential PET-MAD proposed. Each functional has its own relaxations. Against measurements, the static permittivity of stress-free cells in r²SCAN+rVV10 had errors of −31 to +145% (8 values) in HfO2 and its alloys and −11 to +27% (6 values) in ZrO2 and its alloys."], "members": [{"member": "n = 0 (Hf16Zr16O64)", "r²SCAN+rVV10": 23.8, "r²SCAN": 24.6, "PBEsol": 24.6, "LDA": 23.0}, {"member": "n = 1 (Zr16Hf15SrO63)", "r²SCAN+rVV10": 24.8, "r²SCAN": 25.5, "PBEsol": 25.6, "LDA": 24.2}, {"member": "n = 2 (Hf15Zr15Sr2O62)", "r²SCAN+rVV10": 25.4, "r²SCAN": 26.2, "PBEsol": 26.3, "LDA": 25.0}], "agreement": {"margin": 0.2, "all methods": {"on_each_member's_sign": {"agree": 3, "disagree": 0}, "on_each_pair's_order": {"agree": 3, "disagree": 0}}, "r²SCAN against r²SCAN+rVV10": {"on_each_member's_sign": {"agree": 3, "disagree": 0}, "on_each_pair's_order": {"agree": 3, "disagree": 0}, "mean_difference": 0.767, "mean_absolute_difference_as_percent_of_the_mean_size": 3.1, "mean_absolute_difference_in_changes_between_members_as_percent_of_their_mean_size": 6.3}, "PBEsol against r²SCAN+rVV10": {"on_each_member's_sign": {"agree": 3, "disagree": 0}, "on_each_pair's_order": {"agree": 3, "disagree": 0}, "mean_difference": 0.833, "mean_absolute_difference_as_percent_of_the_mean_size": 3.4, "mean_absolute_difference_in_changes_between_members_as_percent_of_their_mean_size": 6.3}, "LDA against r²SCAN+rVV10": {"on_each_member's_sign": {"agree": 3, "disagree": 0}, "on_each_pair's_order": {"agree": 3, "disagree": 0}, "mean_difference": -0.6, "mean_absolute_difference_as_percent_of_the_mean_size": 2.4, "mean_absolute_difference_in_changes_between_members_as_percent_of_their_mean_size": 25.0}}}, {"quantity": "the polar phase's e33, in C/m²", "methods_and_checks": ["DFT, for one domain at 0 K, from structures that the learned potential PET-MAD proposed. Each functional has its own relaxations. Signs are for an axis along the polarisation, as counted from the fluorite structure. This quantity wasn't checked against measurements in HfO2 or ZrO2."], "members": [{"member": "n = 0 (Hf16Zr16O64)", "r²SCAN+rVV10": -1.52, "r²SCAN": -1.38, "PBEsol": -1.44, "LDA": -1.61}, {"member": "n = 1 (Zr16Hf15SrO63)", "r²SCAN+rVV10": -1.49, "r²SCAN": -1.32, "PBEsol": -1.39, "LDA": -1.6}, {"member": "n = 2 (Hf15Zr15Sr2O62)", "r²SCAN": -1.29, "PBEsol": -1.35, "LDA": -1.59}]}, {"quantity": "the polar phase's d33 with its plane clamped, in pm/V", "methods_and_checks": ["DFT, for one domain at 0 K, from structures that the learned potential PET-MAD proposed. Each functional has its own relaxations. Signs are for an axis along the polarisation, as counted from the fluorite structure. This quantity wasn't checked against measurements in HfO2 or ZrO2."], "members": [{"member": "n = 0 (Hf16Zr16O64)", "r²SCAN+rVV10": -3.88, "r²SCAN": -3.49, "PBEsol": -3.83, "LDA": -4.16}, {"member": "n = 1 (Zr16Hf15SrO63)", "r²SCAN+rVV10": -4.02, "r²SCAN": -3.54, "PBEsol": -3.87, "LDA": -4.33}, {"member": "n = 2 (Hf15Zr15Sr2O62)", "r²SCAN": -3.72, "PBEsol": -4.03, "LDA": -4.55}]}, {"quantity": "the tetragonal phase's static permittivity normal to the film, with its fourfold axis in the film's plane", "methods_and_checks": ["DFT, for one domain at 0 K, from structures that the learned potential PET-MAD proposed. Each functional has its own relaxations. Against measurements, the static permittivity of stress-free cells in r²SCAN+rVV10 had errors of −31 to +145% (8 values) in HfO2 and its alloys and −11 to +27% (6 values) in ZrO2 and its alloys."], "members": [{"member": "n = 0 (Hf16Zr16O64)", "r²SCAN+rVV10": 91.2, "r²SCAN": 117.8, "PBEsol": 100.1, "LDA": 71.7}, {"member": "n = 1 (Zr16Hf15SrO63)", "note": "In every method the tetragonal cell has distorted with the cell's own period, and only 33 to 37% of the Hf and Zr that could have eight bonds keep them. That can halve its permittivity.", "r²SCAN+rVV10": 45.0, "r²SCAN": 46.8, "PBEsol": 43.2, "LDA": 39.8}, {"member": "n = 2 (Hf15Zr15Sr2O62)", "note": "In every method the tetragonal cell has distorted with the cell's own period, and only 36% of the Hf and Zr that could have eight bonds keep them. That can halve its permittivity.", "r²SCAN+rVV10": 35.1, "r²SCAN": 35.4, "PBEsol": 36.3, "LDA": 33.6}], "agreement": {"margin": 0.7, "all methods": {"on_each_member's_sign": {"agree": 3, "disagree": 0}, "on_each_pair's_order": {"agree": 3, "disagree": 0}}, "r²SCAN against r²SCAN+rVV10": {"on_each_member's_sign": {"agree": 3, "disagree": 0}, "on_each_pair's_order": {"agree": 3, "disagree": 0}, "mean_difference": 9.57, "mean_absolute_difference_as_percent_of_the_mean_size": 16.8, "mean_absolute_difference_in_changes_between_members_as_percent_of_their_mean_size": 46.9}, "PBEsol against r²SCAN+rVV10": {"on_each_member's_sign": {"agree": 3, "disagree": 0}, "on_each_pair's_order": {"agree": 3, "disagree": 0}, "mean_difference": 2.77, "mean_absolute_difference_as_percent_of_the_mean_size": 6.9, "mean_absolute_difference_in_changes_between_members_as_percent_of_their_mean_size": 19.1}, "LDA against r²SCAN+rVV10": {"on_each_member's_sign": {"agree": 3, "disagree": 0}, "on_each_pair's_order": {"agree": 3, "disagree": 0}, "mean_difference": -8.73, "mean_absolute_difference_as_percent_of_the_mean_size": 15.3, "mean_absolute_difference_in_changes_between_members_as_percent_of_their_mean_size": 32.1}}}, {"quantity": "the monoclinic phase's static permittivity normal to the film, with its long axis (when stress-free) along the film's normal and its twofold axis in the film's plane", "methods_and_checks": ["DFT, for one domain at 0 K, from structures that the learned potential PET-MAD proposed. Each functional has its own relaxations. Against measurements, the static permittivity of stress-free cells in r²SCAN+rVV10 had errors of −31 to +145% (8 values) in HfO2 and its alloys and −11 to +27% (6 values) in ZrO2 and its alloys."], "members": [{"member": "n = 0 (Hf16Zr16O64)", "r²SCAN+rVV10": 15.4, "r²SCAN": 15.8, "PBEsol": 16.1, "LDA": 15.2}, {"member": "n = 1 (Zr16Hf15SrO63)", "r²SCAN+rVV10": 15.8, "r²SCAN": 16.2, "PBEsol": 16.4, "LDA": 15.5}, {"member": "n = 2 (Hf15Zr15Sr2O62)", "r²SCAN+rVV10": 16.0, "r²SCAN": 16.4, "PBEsol": 16.6, "LDA": 15.6}], "agreement": {"margin": 0.2, "all methods": {"on_each_member's_sign": {"agree": 3, "disagree": 0}, "on_each_pair's_order": {"agree": 2, "disagree": 0, "too_close_to_tell": 1}}, "r²SCAN against r²SCAN+rVV10": {"on_each_member's_sign": {"agree": 3, "disagree": 0}, "on_each_pair's_order": {"agree": 2, "disagree": 0, "too_close_to_tell": 1}, "mean_difference": 0.4, "mean_absolute_difference_as_percent_of_the_mean_size": 2.5, "mean_absolute_difference_in_changes_between_members_as_percent_of_their_mean_size": 0.0}, "PBEsol against r²SCAN+rVV10": {"on_each_member's_sign": {"agree": 3, "disagree": 0}, "on_each_pair's_order": {"agree": 2, "disagree": 0, "too_close_to_tell": 1}, "mean_difference": 0.633, "mean_absolute_difference_as_percent_of_the_mean_size": 4.0, "mean_absolute_difference_in_changes_between_members_as_percent_of_their_mean_size": 16.7}, "LDA against r²SCAN+rVV10": {"on_each_member's_sign": {"agree": 3, "disagree": 0}, "on_each_pair's_order": {"agree": 2, "disagree": 0, "too_close_to_tell": 1}, "mean_difference": -0.3, "mean_absolute_difference_as_percent_of_the_mean_size": 1.9, "mean_absolute_difference_in_changes_between_members_as_percent_of_their_mean_size": 33.3}}}]}